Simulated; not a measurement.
{"formula": "TiMo", "space_group": "Pmmn", "property": "optical response and colour of a metal", "method": {"name": "r²SCAN", "program": "dft", "known_error": "In our tests on 21 metals, its reflectance near 633 nm missed the measured one by 4 percentage points in the median, but by 19 to 28 in copper, TiN and AuAl₂, and in an earlier test by 38 in VN."}, "notes": ["The spectrum is that of independent particles, without local fields or spin–orbit coupling. The free electrons' damping isn't calculated, but taken as 0.1 eV. The transitions between bands are smeared by 0.1 eV, and their lifetimes, which would smooth peaks and dips, are left out.", "A reflectance is a flat surface's at normal incidence, and the colour is that of its mirror reflection in daylight. They and ε are means over polarisations. The film is free-standing and has that mean ε, and the sunlight is AM1.5G. The sphere is far smaller than the wavelength, and a value for a range is a mean over photon energy.", "The lowest plasmon is taken as the first energy at which ε₁ rises through zero with an ε₂ under 2, or under 5 if that zero is sharp. The strongest peak of energy loss can lie far higher. Over 8 eV ε₁ often grazes zero, so the plasmon can be many eV wide, and another zero could have counted. Its energy hasn't been tested against measurement."], "structure": {"origin_choice": 2, "cell": {"a": 3.162, "b": 4.467, "c": 9.115}, "sites": [["Ti", "2a", 0.25, 0.25, 0.026], ["Ti", "2b", 0.25, 0.75, 0.2527], ["Mo", "2a", 0.25, 0.25, 0.4931], ["Mo", "2b", 0.25, 0.75, 0.741]], "relaxed_in": "r²SCAN", "starting_structure": "a calculated one from the Open Quantum Materials Database"}, "values": {"unscreened_plasma_energy_of_free_electrons_eV": 4.79, "least_unscreened_plasma_energy_over_polarisations_eV": 2.87, "polarisation_of_plasmon_and_onset": "along a", "lowest_plasmon_eV": 10.28, "interband_onset_eV": null, "reflectance_percent": {"450 nm": 56, "550 nm": 59, "633 nm": 60, "650 nm": 62}, "permittivity_at_633_nm": {"ε1": -2.5, "ε2": 27}, "interband_ε2": {"0.5 eV": 83, "0.75 eV": 67, "1 eV": 49, "1.25 eV": 36, "1.5 eV": 37, "2 eV": 27, "3 eV": 20, "5 eV": 13}, "plasmonic_quality_−ε1/ε2_at_633_nm": 0.09, "colour_CIELAB": {"L*": 81, "a*": 0, "b*": 3, "C*": 3}, "sunlight_absorbed_by_an_opaque_piece_percent": 36, "daylight_through_a_10_nm_film_percent": 16, "width_of_hyperbolic_range_eV": 0.0, "absorption_of_a_small_sphere_in_water_um2_per_um3": {"400 to 700 nm": 11, "700 to 1350 nm": 3.7}, "mean_interband_ε2_from_800_to_2500_nm": 52}, "ground_state": {"method": "r²SCAN", "program": "dft", "energy_above_hull_meV_per_atom": 30, "magnetic_order": "none"}, "notes_on_the_results": {"notes": ["The free electrons' plasma energy is 4.79 eV (5.7 along a, 5.3 along b and 2.9 along c). The plasmon is given for light polarised along a, where the crystal conducts best. That polarisation's ε₁ first rises through zero at 3.09 eV, but with an ε₂ of 19 that is too damped to count as a plasmon. The lowest zero that is sharp, or has little loss, is the plasmon at 10.28 eV.", "For light polarised along a, the ε₂ of the transitions between bands is already over 1 at 0.3 eV, the lowest energy that is looked at, so no onset is given. A clear window, in which it stays under 1 just above the plasmon, is looked for only where the plasmon lies under 5 eV.", "At 633 nm, by axis, ε is −4.5 + 27i along a, −5.5 + 25i along b and 2.6 + 29i along c. Depending on the polarisation, it reflects 62% along a, 62% along b and 58% along c, a contrast of 4 points.", "The absorption of a small sphere of it in water has no strong, clear peak between 0.5 and 5 eV, but rises to 32 μm² per μm³ by 5 eV. The sphere's plasmon needs ε₁ near −3.5 and a small ε₂.", "From 2.48 eV to 3.09 eV, ε₁ is negative for one polarisation and positive for another, and that is the widest of several such stretches. But to count as hyperbolic it has to be larger in size than ε₂ in both, and no such range is 0.05 eV wide. Within that stretch it comes nearest at 2.59 eV, where ε is −1.5 + 22i along a, 1.4 + 21i along b and −1.0 + 25i along c.", "The remaining notes are on the crystal's structure and ground state.", "Another structure of this formula, one from Alexandria in space group Imma, lies 23 meV per atom below the crystal."]}, "run_times": {"this_property": ["r²SCAN single point with independent-particle optics (8 atoms, 448 k-points, 224-point k-mesh for the optics, 134 bands, k·p interpolation between the k-points): 2.6 min on 4 vCPUs (Intel Xeon)."]}}